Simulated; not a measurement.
{"formula": "MgMn3Pd4", "space_group": "Fmmm", "property": "altermagnetism and spin splitting", "method": {"name": "r²SCAN", "program": "dft", "known_error": "Its classing of a given order agreed with a second analysis for all 137 antiferromagnets in our tests, so it is as sure as the calculated order and structure."}, "notes": ["The remaining notes are on the crystal's structure and ground state.", "r²SCAN can give a metal moments that are too large, or that the real one lacks, and can choose the wrong order.", "r²SCAN's large moments on Mn made several metals' volumes over 5% too large in our tests."], "values": {"is_altermagnet": false, "largest_spin_moment_within_a_sphere_μB": 4.16}, "structure": {"cell": {"a": 5.828, "b": 7.078, "c": 11.622}, "sites": [["Mg", "4a", 0, 0, 0], ["Mn", "4b", 0, 0, 0.5], ["Mn", "8i", 0, 0, 0.2534], ["Pd", "16j", 0.25, 0.25, 0.1263]], "relaxed_in": "r²SCAN", "starting_structure": "a calculated one from the Alexandria database"}, "ground_state": {"method": "r²SCAN", "program": "dft", "energy_above_hull_meV_per_atom": 21, "magnetic_order": "antiferromagnetic"}, "notes_on_the_results": {"notes": ["In the calculated order, spins are opposed in all of the Mn1–Mn2 pairs at 2.87 Å and in all of the Mn2–Mn2 pairs at 2.92 Å. An element's sites are numbered as they come in the structure. The real crystal's pattern can be another.", "It isn't an altermagnet, since a translation takes one spin's atoms to the other's, which makes the two spins' bands the same at every k-point. None of the orders that were searched is one.", "The remaining notes are on the crystal's structure and ground state.", "The crystal's relaxation began in space group I4/mmm with 8 atoms in the primitive cell, and didn't keep that symmetry."]}}